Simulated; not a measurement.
{"material": "Ir(111) on V₂O₅(001) (shcherbinaite structure)", "family": "metal films on oxides and halides", "design": {"metal": "Ir(111)", "substrate": "V2O5(001)"}, "interface": "Ir(111) on V₂O₅(001) (shcherbinaite structure)", "metal_structure": "fcc", "model": "A clean film on a clean face, at 0 K. It is strained to a common cell with at least six of its atoms to a layer, and never to a smaller one or a multiple of that, even where the two lattices match, so it usually meets the face at many different sites. The work of adhesion is the work to part them, or twice the metal's surface energy if that is less. The contact angle follows from it by the Young–Dupré equation.", "method": "r²SCAN+rVV10 with PAW at 450 eV, in the DFT code. The learned potential PET-MAD searched for the face's reconstruction and the film's placing, and DFT relaxed the lowest that it found, with the ceramic's lower half held and the film's outer layers rigid. There is no dipole correction. Each material's crystal and surface energy, and an insulator's band edges, were calculated once beforehand, and aren't among this design's timed runs.", "check_against_measurements": {"summary": "The work of adhesion was compared with published wetting, mostly read at second hand (Harding 1970, Ogino 1973, Li 1992, Gladkikh 2015, and others). Nearly all is of liquid drops, whose works were divided by 0.78, the median ratio of the liquids' measured tensions to the calculated surface energies. On 46 pairs, changes were 0.73 J/m² off, against 0.84 for predicting none, but changes of substrate alone were no better than predicting none, and Fe, Co and Ni on silica came out about 1 J/m² too low. So the least change is supported only for a change of metal. A single contact angle, fitted to all pairs, does better, at 0.60. Pairs that reacted in the laboratory were left out, though some are allowed here, such as Ti on MgO. The angle was not scored, and the height and the barrier are unchecked. Three pairs that were found later, on Y₂O₃ and BaTiO₃, were missed by 0.4 to 0.6 J/m², and leave those figures nearly as they are. Only 16 of the listed crystals were compared, so the rest are unchecked, as are films of Sb, Bi and compounds.", "properties": {"work of adhesion": {"bar": "missed, with an error in a change of 0.73 J/m² where at most 0.45 was allowed, and 73% of signs right where 80% were needed", "least_change_taken_as_resolved": "0.8 J/m²"}}, "failed": {"a work of adhesion's change between two substrates": "an error in a change of 0.68 J/m², against a bar of 0.45 and 0.60 for predicting no change"}}, "warnings": ["A barrier below about 1 eV may be no barrier at all, since r²SCAN's Fermi level stops near its own conduction edge, which lies up to 0.8 eV below HSE06's.", "There is no Hubbard U, and no spin unless the metal is a magnet, so electrons that pass to the oxide's cations are poorly described."], "work_of_adhesion_J_per_m2": 0.8, "work_to_part_J_per_m2": 0.8, "work_to_part_before_sides_relax_J_per_m2": 1.1, "work_to_part_by_PET_MAD_J_per_m2": 0.54, "given_back_as_sides_relax_J_per_m2": {"film": 0.07, "ceramic": 0.23}, "contact_angle_degrees": 136, "metal_surface_energy_J_per_m2": 2.91, "ceramic_surface_energy_mean_of_both_faces_J_per_m2": 0.26, "first_layer_above_highest_ceramic_atom_angstrom": 2.01, "first_layer_to_nearest_ceramic_atom": {"Ir–O": {"least_angstrom": 1.97, "mean_angstrom": 2.96, "film_atoms": 13, "film_atoms_near_the_least": 4, "near_means_within_angstrom": 0.35}, "Ir–V": {"least_angstrom": 3.61, "mean_angstrom": 4.17, "film_atoms": 13, "film_atoms_near_the_least": 4, "near_means_within_angstrom": 0.35}}, "in_the_top_angstrom_of_a_cell_of_the_bare_face": "2 O", "area_angstrom2": 81.7, "film_principal_strains": [0.0392, -0.0497], "angle_as_laid_between_film_shortest_in_plane_bond_and_face_shortest_repeat_degrees": 19.9, "k_mesh": [4, 2, 1], "electron_barrier_with_HSE06_edges_eV": 0.51, "ceramic_HSE06_gap_on_its_mesh_eV": 3.27, "barrier_range_over_the_middle_atoms_eV": 0.3, "barrier_definition": "The bulk's HSE06 conduction edge, lined up on the electrostatic potential at the slab's middle atoms, less the slab's r²SCAN+rVV10 Fermi level. The range is the span of those atoms' line-ups. That span is between single sites of a thin, relaxed slab, and isn't the mean's error. In 173 test designs the innermost atoms alone moved the mean by at most about 0.25 eV.", "bulk_HSE06_and_r2SCAN_edges_seconds_on_16_CPUs": 74, "crystals": ["V₂O₅ is indexed in Pmmn, with a = 3.537 Å, b = 11.553 Å, c = 4.222 Å, as DFT relaxed it. It started from the Crystallography Open Database's entry 2020756, which PET-MAD relaxed first."], "structure_relaxed_by_PET_MAD": {"cell_angstrom": [[-7.074, 0.0, 0.0], [-3.537, -11.553, 0.0], [0.0, 0.0, 28.043]], "elements": ["O", "O", "O", "O", "V", "V", "V", "V", "O", "O", "O", "O", "O", "O", "O", "O", "O", "O", "O", "O", "V", "V", "V", "V", "O", "O", "O", "O", "O", "O", "O", "O", "V", "V", "V", "V", "O", "O", "O", "O", "O", "O", "O", "O", "O", "O", "O", "O", "V", "V", "V", "V", "O", "O", "O", "O", "Ir", "Ir", "Ir", "Ir", "Ir", "Ir", "Ir", "Ir", "Ir", "Ir", "Ir", "Ir", "Ir", "Ir", "Ir", "Ir", "Ir", "Ir", "Ir", "Ir", "Ir", "Ir", "Ir", "Ir", "Ir", "Ir", "Ir", "Ir", "Ir", "Ir", "Ir", "Ir", "Ir", "Ir", "Ir", "Ir", "Ir", "Ir", "Ir", "Ir", "Ir", "Ir", "Ir", "Ir", "Ir", "Ir", "Ir", "Ir", "Ir", "Ir", "Ir", "Ir"], "positions_angstrom": [[-5.305, -4.045, 5.5], [-1.768, -4.045, 5.5], [-5.305, -7.507, 5.501], [-8.842, -7.507, 5.501], [-5.305, -4.052, 7.059], [-1.768, -4.052, 7.059], [-5.305, -7.499, 7.06], [-8.842, -7.499, 7.06], [-5.305, -5.776, 7.499], [-1.768, -5.776, 7.499], [-7.074, -7.916, 7.532], [-3.537, -7.916, 7.532], [-7.074, -3.635, 7.531], [-3.537, -3.635, 7.531], [-5.305, -9.503, 7.565], [-8.842, -9.503, 7.565], [-5.305, -2.049, 7.565], [-1.768, -2.049, 7.565], [-7.074, -11.553, 7.566], [-10.611, -11.553, 7.566], [-7.074, -1.709, 8.079], [-3.537, -1.709, 8.079], [-7.074, -9.843, 8.079], [-3.537, -9.843, 8.079], [-7.074, -1.695, 9.652], [-3.537, -1.695, 9.652], [-7.074, -9.858, 9.652], [-3.537, -9.858, 9.652], [-5.306, -4.081, 9.777], [-1.769, -4.081, 9.777], [-5.306, -7.472, 9.777], [-8.843, -7.472, 9.777], [-5.307, -4.072, 11.34], [-1.791, -4.064, 11.35], [-5.289, -7.484, 11.351], [-8.843, -7.475, 11.34], [-5.293, -5.788, 11.883], [-1.774, -5.763, 11.886], [-7.073, -7.825, 11.874], [-3.512, -7.836, 11.9], [-7.075, -3.728, 11.867], [-3.561, -3.718, 11.907], [-5.279, -9.407, 11.986], [-8.834, -9.456, 11.731], [-5.309, -2.094, 11.731], [-1.797, -2.144, 11.983], [-3.48, 0.022, 11.808], [-0.058, -0.019, 11.799], [-7.07, -1.735, 12.226], [-3.596, -1.666, 12.268], [-7.079, -9.815, 12.24], [-3.477, -9.882, 12.254], [-6.895, -1.71, 13.852], [-3.813, -1.46, 13.884], [-7.253, -9.858, 13.867], [-3.251, -10.088, 13.867], [-12.085, -8.868, 16.01], [-9.664, -7.912, 15.988], [-14.27, -7.076, 15.982], [-11.802, -6.249, 15.979], [-12.346, -11.568, 16.014], [-9.977, -10.548, 15.84], [-14.52, -9.773, 15.867], [-12.627, -14.253, 16.009], [-10.214, -13.278, 15.848], [-14.745, -12.524, 15.865], [-12.905, -16.864, 15.963], [-17.529, -15.996, 15.981], [-15.05, -15.186, 16.005], [-13.626, -8.559, 18.136], [-11.168, -7.67, 18.182], [-8.714, -6.775, 18.166], [-13.344, -5.876, 18.161], [-13.913, -11.217, 18.118], [-11.43, -10.34, 18.173], [-8.972, -9.459, 18.095], [-14.166, -13.881, 18.168], [-11.695, -13.001, 18.166], [-16.34, -12.084, 18.01], [-14.43, -16.558, 18.171], [-11.976, -15.662, 18.167], [-16.619, -14.734, 18.128], [-15.145, -8.216, 20.33], [-12.696, -7.328, 20.33], [-10.247, -6.439, 20.33], [-7.799, -5.55, 20.33], [-15.417, -10.882, 20.33], [-12.968, -9.994, 20.33], [-10.519, -9.105, 20.33], [-15.689, -13.548, 20.33], [-13.24, -12.66, 20.33], [-10.792, -11.771, 20.33], [-15.961, -16.215, 20.33], [-13.512, -15.326, 20.33], [-11.064, -14.437, 20.33], [-12.061, -8.809, 22.543], [-9.612, -7.92, 22.543], [-14.238, -7.031, 22.543], [-11.789, -6.143, 22.543], [-12.333, -11.475, 22.543], [-9.884, -10.586, 22.543], [-14.51, -9.697, 22.543], [-12.605, -14.141, 22.543], [-10.157, -13.252, 22.543], [-14.782, -12.364, 22.543], [-12.877, -16.807, 22.543], [-17.503, -15.918, 22.543], [-15.054, -15.03, 22.543]]}, "structure_relaxed_by_DFT": {"cell_angstrom": [[-7.074, 0.0, 0.0], [-3.537, -11.553, 0.0], [0.0, 0.0, 28.043]], "elements": ["O", "O", "O", "O", "V", "V", "V", "V", "O", "O", "O", "O", "O", "O", "O", "O", "O", "O", "O", "O", "V", "V", "V", "V", "O", "O", "O", "O", "O", "O", "O", "O", "V", "V", "V", "V", "O", "O", "O", "O", "O", "O", "O", "O", "O", "O", "O", "O", "V", "V", "V", "V", "O", "O", "O", "O", "Ir", "Ir", "Ir", "Ir", "Ir", "Ir", "Ir", "Ir", "Ir", "Ir", "Ir", "Ir", "Ir", "Ir", "Ir", "Ir", "Ir", "Ir", "Ir", "Ir", "Ir", "Ir", "Ir", "Ir", "Ir", "Ir", "Ir", "Ir", "Ir", "Ir", "Ir", "Ir", "Ir", "Ir", "Ir", "Ir", "Ir", "Ir", "Ir", "Ir", "Ir", "Ir", "Ir", "Ir", "Ir", "Ir", "Ir", "Ir", "Ir", "Ir", "Ir", "Ir"], "positions_angstrom": [[-5.305, -4.045, 5.5], [-1.768, -4.045, 5.5], [-5.305, -7.507, 5.501], [-8.842, -7.507, 5.501], [-5.305, -4.052, 7.059], [-1.768, -4.052, 7.059], [-5.305, -7.499, 7.06], [-8.842, -7.499, 7.06], [-5.305, -5.776, 7.499], [-1.768, -5.776, 7.499], [-7.074, -7.916, 7.532], [-3.537, -7.916, 7.532], [-7.074, -3.635, 7.531], [-3.537, -3.635, 7.531], [-5.305, -9.503, 7.565], [-8.842, -9.503, 7.565], [-5.305, -2.049, 7.565], [-1.768, -2.049, 7.565], [-7.074, -11.553, 7.566], [-10.611, -11.553, 7.566], [-7.074, -1.709, 8.079], [-3.537, -1.709, 8.079], [-7.074, -9.843, 8.079], [-3.537, -9.843, 8.079], [-7.074, -1.695, 9.652], [-3.537, -1.695, 9.652], [-7.074, -9.858, 9.652], [-3.537, -9.858, 9.652], [-5.306, -4.081, 9.777], [-1.769, -4.081, 9.777], [-5.306, -7.472, 9.777], [-8.843, -7.472, 9.777], [-5.306, -4.081, 11.346], [-1.785, -4.061, 11.358], [-5.285, -7.496, 11.358], [-8.836, -7.475, 11.346], [-5.292, -5.793, 11.865], [-1.778, -5.762, 11.865], [-7.073, -7.838, 11.876], [-3.504, -7.857, 11.914], [-7.07, -3.715, 11.874], [-3.565, -3.7, 11.916], [-5.276, -9.43, 11.947], [-8.829, -9.49, 11.66], [-5.31, -2.065, 11.662], [-1.793, -2.126, 11.946], [-3.456, 0.016, 11.705], [-0.072, -0.02, 11.694], [-7.06, -1.719, 12.163], [-3.599, -1.668, 12.202], [-7.083, -9.838, 12.17], [-3.469, -9.89, 12.194], [-6.858, -1.641, 13.789], [-3.849, -1.403, 13.808], [-7.279, -9.908, 13.798], [-3.204, -10.154, 13.798], [-12.093, -8.862, 15.867], [-9.671, -7.923, 15.848], [-14.286, -7.072, 15.836], [-11.815, -6.238, 15.836], [-12.367, -11.557, 15.886], [-9.984, -10.565, 15.748], [-14.528, -9.768, 15.762], [-12.636, -14.262, 15.87], [-10.219, -13.315, 15.75], [-14.756, -12.527, 15.76], [-12.918, -16.877, 15.827], [-17.543, -16.005, 15.837], [-15.07, -15.179, 15.859], [-13.635, -8.545, 18.003], [-11.174, -7.665, 18.038], [-8.717, -6.778, 18.028], [-13.346, -5.874, 18.026], [-13.911, -11.206, 17.991], [-11.437, -10.34, 18.024], [-8.984, -9.447, 17.974], [-14.175, -13.871, 18.022], [-11.702, -13.006, 18.017], [-16.342, -12.084, 17.917], [-14.434, -16.547, 18.034], [-11.98, -15.667, 18.029], [-16.629, -14.734, 17.987], [-15.152, -8.21, 20.194], [-12.704, -7.322, 20.194], [-10.255, -6.433, 20.194], [-7.806, -5.544, 20.194], [-15.424, -10.877, 20.194], [-12.976, -9.988, 20.194], [-10.527, -9.099, 20.194], [-15.696, -13.543, 20.194], [-13.248, -12.654, 20.194], [-10.799, -11.765, 20.194], [-15.969, -16.209, 20.194], [-13.52, -15.32, 20.194], [-11.071, -14.431, 20.194], [-12.069, -8.803, 22.408], [-9.62, -7.914, 22.408], [-14.245, -7.026, 22.408], [-11.797, -6.137, 22.408], [-12.341, -11.469, 22.408], [-9.892, -10.58, 22.408], [-14.517, -9.692, 22.408], [-12.613, -14.135, 22.408], [-10.164, -13.246, 22.408], [-14.79, -12.358, 22.408], [-12.885, -16.801, 22.408], [-17.51, -15.913, 22.408], [-15.062, -15.024, 22.408]]}, "notes_on_the_results": {"warnings": ["The ceramic itself would cleave for less than the work of adhesion, at 0.52 J/m²."]}, "run_times": ["search of a film's placings with PET-MAD (108 atoms): 91 s on 16 vCPUs (AMD EPYC).", "r²SCAN+rVV10 relaxation of a slab, 5 runs (52 to 108 atoms): 39 to 286 s each on 16 vCPUs (AMD EPYC, Intel Xeon).", "r²SCAN+rVV10 levels of a slab (108 atoms): 77 s on 16 vCPUs (AMD EPYC)."]}